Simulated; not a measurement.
{"step": "Ru(EtCp)(dmpd)* → Ru(EtCp)* + dmpd*", "covered_by": "H*, 8 in the cell, or 5.0 a nm²", "abbreviations": {"dmpd": "2,4-dimethylpentadienyl, C7H11", "EtCp": "ethylcyclopentadienyl, C7H9"}, "face": "Ru(0001)", "about": "Part of a network of reactions for the thermal atomic layer deposition of Ru on itself. The slab was cut from the crystal at rev-vdW-DF2's lattice (a = 2.711, c = 4.276 Å), and is 6.4 Å thick, with its lowest 50% of atoms held. In rev-vdW-DF2's tests of this slab with Cl, CO and an adatom, a finer k-mesh than the energies' moved an energy of adsorption by up to 0.01 eV (0.5%), a wider cell (where the site was the same) by 0.01 eV (0.6%), and more held layers by 0.07 eV (3.3%), where the percentages are of those energies' mean size.", "method": "Plane-wave PAW DFT in our DFT code. rev-vdW-DF2 made the structures and vibrations, from starts that learned potentials proposed, and r²SCAN+rVV10, optB88-vdW and RPBE are single points on those structures. optB88-vdW is close kin to rev-vdW-DF2, so their agreement shows little. RPBE has no dispersion, so it binds large fragments too weakly, to the slab and to each other. A star marks what is adsorbed. Energies are electronic, with no zero-point energy unless they say so. PET-MAD ran with D3 dispersion. The slab is Ru100, with its lowest 50 atoms held, in a cell of 1.59 nm² by 27.5 Å, with a dipole correction. Its k-mesh is 2×2 shifted for structures and 3×3 shifted for energies, which are extrapolated from a Gaussian smearing of 0.2 eV. Each energy had a search for lower electronic states. rev-vdW-DF2's also tested for a magnet, and the other methods have spin only where it found one. In a bond or a structure the slab's atoms are marked (s) and the layer's (l), and z is from the slab's highest atom under the layer alone. Atoms count as bonded within 1.22 times the sum of their covalent radii plus 0.1 Å, and hollows of different stacking aren't told apart. Wavenumbers are with the slab held still, so by the reduced mass the stretch of a bond to one of its atoms is too low, by up to about half where that atom is much the lighter. The layer is held still too, so the stretch of a heavy atom's bond to one of its light atoms can be several times too low. The layer's copies are spectators, and whatever the equation names is added to them. Every structure has that same count, which stay whole on the slab but are arranged anew, and its energy is taken against the layer alone, as its own search arranged it, which needn't be the lowest way. What is added can squeeze the spectators into the rest of a small cell, which can cost more than on a wide face at this coverage. Only a metal atom that is added, bare or in a complex, may bond to spectators, and not if one of its ligands is their like. Any other bond to one counts as another species, and so as another step. Whether such a layer would form, or last at a process's temperature, isn't tested here. Each reactant and product is at its lowest found, in a cell of its own with the whole layer. But Ru(EtCp)(dmpd)* was sought by landing the free molecule, so a lower form may lie behind a barrier. A path may pass through such a form, and the values still count from the given one.", "the_layer_alone_in_rev-vdW-DF2": {"copies_by_their_bonds": {"H to 3 Ru": 8}}, "search": "The learned potential PET-MAD began 64 scans, and refined the lowest. DFT tried 2 of its lowest paths, and a lower one may exist. Moves between sites, of the spectators too, are taken to be faster than the step.", "known_errors": ["Against 15 barriers of small molecules on Ru, Rh, Ir and NiAl, derived from measurements (three are those of functionals that match molecular beams, one of them RPBE), the mean absolute error was 0.41 eV (46% of the mean size) in rev-vdW-DF2, 0.50 (55%) in r²SCAN+rVV10, 0.35 (39%) in optB88-vdW and 0.16 (18%) in RPBE. On average rev-vdW-DF2 put the 7 from the gas 0.56 eV (77%) too low, the 5 splittings on the surface 0.29 eV (31%) too low and the 3 recombinations 0.28 eV (22%) too high. In rev-vdW-DF2, 29 differences between them of over 0.2 eV (0.87 on average) were 58% off, and 86% had the right sign. So rev-vdW-DF2 missed our pass mark (0.2 eV and 25%, with differences under 50% off and 85% right in sign). RPBE met it. Trends between faces are barely tested. No measured case had a halogen, a precursor or a large ligand, or was on Mo or a silicide.", "In all 26 whole reactions that were checked against tabulated enthalpies (of metal halides, carbonyls and RuO₄), all four methods put the way from the gaseous precursor to the film too far uphill, by a mean 1.6 to 1.9 eV a molecule (47% to 57% of the mean size). Their spread doesn't show this error, and how it's shared among the steps is unknown.", "That check is of clean faces. Among spectators only two values were checked, water's binding among O on Ru and CO's barrier to burning among O on Rh (with 0.44 of a layer, against the measured 0.5), and the mean absolute error was 0.18 eV (20% of the mean size) in rev-vdW-DF2, 0.33 (37%) in r²SCAN+rVV10, 0.18 (21%) in optB88-vdW and 0.27 (30%) in RPBE. These are too few for a pass.", "A lower arrangement may exist. A fragment that is no step's reactant has seldom had such a start.", "Of 161 random states and tops on covered faces, a search twice as long from another seed found one lower by over 0.1 eV for 29 (18%), by 1.12 eV at most, and only a higher one for 25. It found one for 1 of the 2 that had none.", "In 14 random cases with no spin in the narrower cells, VASP's r²SCAN+rVV10 gave the saddles' heights over their two ends within 0.008 eV of this program's on average (1.0% of their mean size), and 0.04 eV at worst."], "outcome": "The top is a saddle that was converged on DFT's forces, with a negative curvature along its mode. DFT relaxations from its two sides gave the structures before and after it. Those could stop at 0.05 eV/Å, so either may be a shelf and no true minimum. It's the highest point of a path of several stages, not all of which DFT followed. The reactants are still whole on both sides of this saddle, so it only changes how they're bound. ", "top_above_the_reactants_eV": {"covered": {"r²SCAN+rVV10": 0.63, "optB88-vdW": 0.71, "RPBE": 1.19}}, "top_above_the_free_molecule_eV": {"covered": {"r²SCAN+rVV10": -1.16, "optB88-vdW": -0.74, "RPBE": 1.79, "signs": "differ, but only by RPBE's"}}, "rates": {"about": "By transition-state theory, at kT/h over the highest in free energy of the top and the two sides, with no tunnelling, diffusion or count of equivalent paths. Where two fragments meet, a constant is per site, and is to be multiplied by both coverages. The adsorbate's atoms vibrate harmonically on a rigid slab, with imaginary modes and those under 50 cm⁻¹ raised to that, which understates the entropy of what is loosely bound. They leave out the layer's own vibrations and the entropy of its arrangements. The products apart have no energy here, so no rise to them is counted.", "°C": [200, 300, 400], "forward": {"rev-vdW-DF2_zero_point_change_to_the_top_eV": -0.1, "rev-vdW-DF2_prefactor_over_the_top_at_300_°C_per_s": "5.6e+12", "log10_rate_constant_per_s": {"rev-vdW-DF2": [6.3, 7.4, 8.3], "r²SCAN+rVV10": [7.0, 8.1, 8.8], "optB88-vdW": [6.2, 7.3, 8.2], "RPBE": [1.0, 3.1, 4.6], "range": [6.0, 5.0, 4.2], "range_without_RPBE": [0.8, 0.8, 0.6]}}, "from_the_gas": {"about": "Of an ideal gas that is trapped at every collision, and then either leaves or takes this step, on 15 sites a nm². It assumes a free way to where the path begins, which may be a ready hole in the layer, so the real chance may be orders of magnitude lower.", "collisions_per_site_and_s_at_10_Pa": [4700.0, 4300.0, 4000.0], "log10_chance_per_collision_if_the_way_in_is_free": {"rev-vdW-DF2": [0.0, 0.0, 0.0], "r²SCAN+rVV10": [0.0, 0.0, 0.0], "optB88-vdW": [0.0, 0.0, 0.0], "RPBE": [-23.4, -20.2, -17.9], "range": [23.4, 20.2, 17.9], "range_without_RPBE": [0.0, 0.0, 0.0]}}}, "in_rev-vdW-DF2": {"apart": {"Ru(EtCp)(dmpd)*": "C to 1 Ru (×2); C to 2 Ru; H to 1 Ru"}, "along_the_path": {"before": {"eV_against_the_top_on_the_structures_mesh": -0.5, "parting_Ru1–C5_Å": 2.2, "bonded": "H to 1 Ru (×2); C to 1 Ru"}, "top": {"eV_against_the_top_on_the_structures_mesh": 0.0, "parting_Ru1–C5_Å": 2.16, "bonded": "C to 1 Ru (×2); H to 1 Ru (×3)"}, "after": {"eV_against_the_top_on_the_structures_mesh": -1.44, "parting_Ru1–C5_Å": 3.35, "bonded": "Ru to 3 Ru; C to 3 Ru; C to 1 Ru (×2); H to 1 Ru"}}, "at_the_top": {"bonds_to_the_slab_Å": {"C2–Ru(s)": [2.3], "H3–Ru(s)": [1.9], "H4–Ru(s)": [2.01], "C34–Ru(s)": [2.5], "H35–Ru(s)": [1.92]}, "own_bonds_Å": {"Ru1–C2": 2.39, "C2–H3": 1.16, "Ru1–C5": 2.16, "C2–C5": 1.45, "C5–C6": 1.51, "Ru1–C10": 2.18, "C5–C10": 1.43, "Ru1–C12": 2.19, "C10–C12": 1.43, "Ru1–C13": 2.21, "C12–C13": 1.43, "C12–C16": 1.51, "C20–C24": 1.53, "Ru1–C27": 2.23, "C24–C27": 1.49, "Ru1–C28": 2.19, "C27–C28": 1.43, "Ru1–C30": 2.21, "C28–C30": 1.43, "Ru1–C32": 2.22, "C30–C32": 1.42, "Ru1–C34": 2.23, "C27–C34": 1.44, "C32–C34": 1.45}, "bader_charge_e": 0.1, "bader_charges_e": {"Ru1": 0.69, "C2": -0.28, "C5": -0.05, "C6": 0.03, "C10": -0.09, "C12": -0.06, "C13": -0.17, "C16": 0.04, "C20": 0.02, "C24": 0.07, "C27": -0.07, "C28": -0.1, "C30": -0.08, "C32": -0.1, "C34": -0.2}, "work_function_eV": {"the_layer_alone": 5.3, "with_it": 3.46}, "wavenumbers_cm-1": "146i 33 37 44 54 69 85 99 120 124 149 152 190 202 204 212 217 238 255 304 329 340 375 389 405 418 441 450 467 521 559 567 589 594 657 731 740 775 796 802 832 856 859 876 891 896 912 917 960 978 987 988 1011 1015 1024 1032 1038 1051 1113 1153 1194 1201 1211 1213 1280 1315 1316 1325 1350 1356 1359 1362 1366 1377 1382 1390 1422 1426 1428 1433 1434 1435 1447 1450 1473 2137 2397 2544 2764 2923 2924 2926 2939 2946 2980 2992 2996 3006 3017 3023 3041 3049 3090 3118 3134", "to_the_nearest_spectators_Å": ["H35–H(l) 2.25", "H33–H(l) 2.44", "H3–H(l) 2.61"], "structure_Å": "Ru1 0.00 0.00 3.15; C2 -1.08 1.79 1.99; H3 -2.15 1.90 1.54; H4 -0.39 2.68 1.85; C5 -1.37 1.65 3.41; C6 -2.80 1.52 3.85; H7 -3.36 0.86 3.17; H8 -3.29 2.51 3.80; H9 -2.89 1.14 4.87; C10 -0.34 1.76 4.39; H11 -0.68 1.70 5.43; C12 1.07 1.60 4.20; C13 1.66 1.44 2.91; H14 2.70 1.09 2.91; H15 1.46 2.16 2.10; C16 1.92 1.44 5.43; H17 2.75 0.74 5.25; H18 2.38 2.42 5.66; H19 1.35 1.12 6.31; C20 2.98 -3.59 3.63; H21 2.73 -3.86 4.67; H22 4.06 -3.73 3.48; H23 2.46 -4.27 2.95; C24 2.60 -2.13 3.34; H25 3.16 -1.45 4.00; H26 2.92 -1.87 2.30; C27 1.13 -1.90 3.48; C28 0.46 -1.50 4.68; H29 0.96 -1.25 5.61; C30 -0.95 -1.50 4.45; H31 -1.72 -1.25 5.18; C32 -1.18 -1.88 3.10; H33 -2.15 -2.02 2.62; C34 0.11 -2.12 2.49; H35 0.29 -2.86 1.64; Ru(s) -1.14 0.49 0.09; Ru(s) -2.57 2.85 -0.06; Ru(s) 0.20 2.84 -0.07; Ru(s) 0.20 -1.86 0.00; H(l) 0.23 -5.03 1.05; H(l) -3.91 -2.67 1.07; H(l) -2.55 4.44 1.06"}}, "notes": ["The clean face's top is no saddle.", "In RPBE the reactant lies above the free molecule at this structure, so barriers and rates from that state mean little there."], "doubts": ["The barrier to getting through the layer from the gas has no estimate here, and may be what limits this step."], "run_times": ["a search for a fragment's layers with the learned potential PET-MAD (138 atoms): 2,236 s on 16 vCPUs (AMD EPYC).", "anneals by molecular dynamics, and relaxations with a learned potential, and not DFT (108 atoms): 97 s on one shared H100.", "relaxations with a learned potential, and not DFT (108 atoms): 1 s on one shared H100.", "rev-vdW-DF2 relaxation of a slab in our DFT code, 5 runs (108 atoms): 61 to 97 s each on 16 vCPUs (AMD EPYC).", "rev-vdW-DF2 single point on a slab in our DFT code, with a search for lower electronic states, 4 runs (108 to 143 atoms): 52 to 1,156 s each on 16 vCPUs (AMD EPYC).", "a search for a fragment's poses with the learned potential PET-MAD (135 atoms): 786 s on 16 vCPUs (AMD EPYC).", "a search for a step's saddles with the learned potential PET-MAD, 4 runs (135 to 143 atoms): 3,281 to 7,374 s each on 16 vCPUs (AMD EPYC).", "a search for a fragment's poses among spectators with the learned potential PET-MAD (143 atoms): 403 s on 16 vCPUs (AMD EPYC).", "rev-vdW-DF2 search for a saddle and its ends in our DFT code, with the learned potential PET-MAD choosing the steps, 4 runs (143 atoms): 764 to 4,335 s each on 16 vCPUs (AMD EPYC).", "r²SCAN+rVV10 single point on a slab in our DFT code, with a search for lower electronic states, 2 runs (108 to 143 atoms): 416 to 738 s each on 16 vCPUs (AMD EPYC).", "optB88-vdW single point on a slab in our DFT code, with a search for lower electronic states, 2 runs (108 to 143 atoms): 87 to 206 s each on 16 vCPUs (AMD EPYC).", "RPBE single point on a slab in our DFT code, with a search for lower electronic states, 2 runs (108 to 143 atoms): 66 to 145 s each on 16 vCPUs (AMD EPYC).", "rev-vdW-DF2 force constants of an adsorbate by finite differences in our DFT code, 6 runs (143 atoms): 1,323 to 2,376 s each on 16 vCPUs (AMD EPYC)."]}